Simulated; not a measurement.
{"formula": "Y2ZnO4", "space_group": "C2/m", "property": "surface energy and band edges", "of": {"face": "(1 0 0)", "termination": "O, with O at 0.41 Å and Y at 0.78 Å beneath it as cut"}, "method": {"name": "r²SCAN on a slab, with HSE06 for the band edges that are marked so", "program": "dft", "known_error": "In our tests on ten faces, ionisation energies were on average 0.4 eV off in HSE06 and 0.8 in r²SCAN, and up to 1.1 and 1.7 too low (MgO), and seven faces' affinities 0.3 and 0.4 eV off on average, and up to 0.9 and 1.2; the surface energy is untested."}, "notes": ["The cut breaks 11.6 Y–O (2.24 to 2.37 Å) bonds per nm², for the two new faces together.", "The slab is bare and stoichiometric. A learned potential (PET-OMat) chose its cut and starting positions, from which r²SCAN relaxed it, with its middle held. A reconstruction may have been missed.", "The remaining notes are on the crystal's structure and ground state.", "The gap in r²SCAN is typically 20 to 30% too narrow, by our tests."], "structure": {"cell": {"a": 13.357, "b": 3.541, "c": 9.724, "beta": 121.08}, "sites": [["Y", "4i", 0.1132, 0, 0.4517], ["Y", "4i", 0.3433, 0, 0.1874], ["Zn", "4i", 0.349, 0, 0.7898], ["O", "4i", 0.0809, 0, 0.6544], ["O", "4i", 0.2548, 0, 0.3677], ["O", "4i", 0.298, 0, 0.9326], ["O", "4i", 0.4546, 0, 0.7211]], "relaxed_in": "r²SCAN", "starting_structure": "a guess, made by putting other elements into another crystal's structure, and relaxing or resizing it with learned potentials", "slab": {"atoms": 42, "thickness_A": 17.2, "surface_cell": {"a": 3.54, "b": 9.72, "gamma": 90.0}}}, "values": {"surface_energy_J_per_m2": 0.71, "ionisation_energy_eV": 6.48, "electron_affinity_eV": 2.94, "ionisation_energy_hse06_eV": 7.21, "electron_affinity_hse06_eV": 2.58, "gap_at_face_eV": 3.54, "tensile_surface_stress_averaged_over_directions_N_per_m": 1.9, "outer_atoms_move_out_from_slab_middle_A": {"O": -0.12}}, "ground_state": {"method": "r²SCAN", "program": "dft", "energy_above_hull_meV_per_atom": 63, "magnetic_order": "none"}, "run_times": {"this_property": ["The learned potential PET-OMat, first guess at the structure, which DFT may not use (14 atoms): 14 s on 4 vCPUs (AMD EPYC).", "The learned potential PET-OMat, screening and relaxations of candidate slabs, 3 runs (at most 128 atoms): from 64 s (1 face) to 8.9 min (16 faces) on 16 vCPUs (AMD EPYC), summing to 11 min.", "r²SCAN relaxation in a fixed cell, 8 runs (cell with vacuum): from 12 s (28 atoms, 15 k-points, 5 steps) to 41 s (112 atoms, 4 k-points, 5 steps) on 16 vCPUs (AMD EPYC), summing to 3.5 min.", "r²SCAN single point, 7 runs: from 11 s (14 atoms, 54 k-points) to 32 s (28 atoms, 18 k-points, cell with vacuum) on 4 vCPUs (AMD EPYC), summing to 2.4 min.", "r²SCAN single point, 8 runs (cell with vacuum): from 16 s (42 atoms, 18 k-points) to 55 s (112 atoms, 6 k-points) on 16 vCPUs (AMD EPYC), summing to 4.0 min.", "r²SCAN single point with band energies, 4 runs (cell with vacuum): from 23 s (42 atoms, 18 k-points, bands at 23 k-points) to 1.9 min (112 atoms, 6 k-points, bands at 17 k-points) on 16 vCPUs (AMD EPYC), summing to 4.5 min.", "r²SCAN single point with band energies (14 atoms, 36 k-points, bands at 1 k-point): 7 s on 4 vCPUs (AMD EPYC).", "HSE06 single point with band energies (14 atoms, 36 k-points, bands at 2 k-points): 16 s on 16 vCPUs (AMD EPYC).", "HSE06 single point, 4 runs (cell with vacuum): from 29 s (28 atoms, 8 k-points) to 2.0 min (70 atoms, 4 k-points) on 16 vCPUs (AMD EPYC), summing to 4.9 min.", "Together these used 7.8 vCPU-hours.", "These runs were for 4 cuts of its faces together."]}}